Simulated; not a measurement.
{"formula": "CuCd(SeO3)2", "space_group": "P2_1/c", "property": "relaxed structure and ground state", "method": {"name": "optB88-vdW", "program": "VASP 6.6.1", "in_general": "The crystal is relaxed with density functional theory in VASP, a plane-wave PAW code, using optB88-vdW, a nonlocal van der Waals functional, with spin. DFT starts from a learned potential's guess (PET-MAD or PET-OMat) where that lies near the starting structure, and from the starting structure too where the guess goes far. A few collinear magnetic orders are tried wherever a moment survives, and the relaxation keeps the starting symmetry unless such an order lowers it. All this is at 0 K, for perfectly ordered crystals, without zero-point energy, spin–orbit coupling or a Hubbard U. VASP gives the energies, forces and stresses, and our own optimiser moves the atoms and the cell, with the stress corrected for the finite cutoff."}, "caution": "Some of these results are doubtful; see the notes after them.", "values": {"volume_Å3_per_atom": 14.4, "density_g_per_cm3": 4.96, "formation_energy_eV_per_atom": -0.957, "band_gap_eV": 0.9, "least_direct_gap_eV": 0.9, "magnetic_order": "antiferromagnetic", "net_spin_moment_μB_per_formula_unit": 0.0, "largest_atomic_spin_moment_μB": 0.59}, "structure": {"cell": {"a": 7.618, "b": 10.468, "c": 7.239, "beta": 93.78}, "sites": [["Cu", "4e", 0.1858, 0.0845, 0.4818], ["Cd", "4e", 0.2362, 0.0546, 0.0208], ["Se", "4e", 0.07, 0.7244, 0.7451], ["Se", "4e", 0.4451, 0.6086, 0.1942], ["O", "4e", 0.0444, 0.6224, 0.9306], ["O", "4e", 0.0502, 0.6154, 0.5636], ["O", "4e", 0.142, 0.2084, 0.2764], ["O", "4e", 0.2843, 0.0109, 0.7179], ["O", "4e", 0.3683, 0.0114, 0.3342], ["O", "4e", 0.4888, 0.6435, 0.4238]], "relaxed_in": "optB88-vdW", "starting_structure": "a measured one from the Crystallography Open Database", "before_relaxation": {"space_group": "P2_1/c", "cell": {"a": 7.515, "b": 10.394, "c": 7.257, "beta": 94.4}, "sites": [["Cu", "4e", 0.1835, 0.0819, 0.4769], ["Cd", "4e", 0.2396, 0.0497, 0.0134], ["Se", "4e", 0.0676, 0.7201, 0.7462], ["Se", "4e", 0.4468, 0.6071, 0.1975], ["O", "4e", 0.0433, 0.6198, 0.9278], ["O", "4e", 0.0477, 0.6139, 0.5687], ["O", "4e", 0.139, 0.2109, 0.2787], ["O", "4e", 0.2882, 0.011, 0.7123], ["O", "4e", 0.3685, 0.0144, 0.3305], ["O", "4e", 0.4866, 0.6382, 0.424]]}}, "measured": ["Measured at an unlisted temperature: a = 7.515 Å, b = 10.394 Å, c = 7.257 Å and β = 94.40° (Cao et al., Dalton Transactions, 2015; COD 7035127). The relaxed volume is 1.9% larger. In the measured cell, the relaxed fractional coordinates put every atom within 0.08 Å of its measured place."], "notes_on_the_results": {"notes": ["Relaxed CuCd(SeO₃)₂: space group P2_1/c, 40 atoms in the primitive cell, 14.40 Å³ per atom, 4.96 g/cm³", "Neighbours: Cu has 5 O (4 at 1.94 to 1.99 and 1 at 2.44 Å). Cd has 7 O (6 at 2.29 to 2.59 and 1 at 2.95 Å) [1 more O at 3.10 Å]. Se1 and Se2 have 3 O at 1.71 to 1.77 Å [SeO₃ trigonal pyramid]. O1 has 1 Se at 1.74 Å and 2 Cu at 1.94 and 2.44 Å. O2 has 1 Se at 1.74 Å and 2 Cd at 2.31 and 2.32 Å. O3 and O5 have 1 Se at 1.76 to 1.77 Å, 1 Cu at 1.96 to 1.99 Å (Se–O–Cu 116°) and 1 Cd at 2.46 to 2.59 Å. O4 has 1 Se at 1.77 Å, 1 Cu at 1.98 Å (Se–O–Cu 115°) and 1 Cd at 2.29 Å. O6 has 1 Se at 1.71 Å and 2 Cd at 2.30 and 2.95 Å. The shortest Cd–Se distance is 3.13 Å, Cu–Cu 3.36 Å, Cu–Cd 3.40 Å and Cd–Cd 3.77 Å.", "Formation energy: −0.957 eV per atom, from fcc Cu (space group Fm-3m), hcp Cd (space group P6_3/mmc), trigonal Se (space group P3_121) and O₂ molecules.", "Magnetism: undecided, since the lowest states are too close to rank with confidence. One has a net moment of 1.0 μB per formula unit, and the results here are for another, which is antiferromagnetic, with no net moment. Spins are opposed in all of the Cu–Cu pairs at 3.36 Å. The spins form alternating (100) layers, 2.8 to 4.8 Å apart. The moments within atomic spheres, whose radii are about 0.4 of each atom's shortest bond and so grow with it, are Cu ±0.59, O1 ±0.08, O3 ±0.09, O4 ±0.06, O5 ±0.08 μB.", "This is the lowest state found from 13 collinear starts. On the structure relaxed from parallel spins, rougher runs with fewer k-points give the states these energies in meV per Cu, by the share of Cu–Cu pairs that are opposed: none at 3.36 Å, none at 5.01 Å and all at 5.09 Å, −2.3; none at 3.36 Å, half at 5.01 Å and all at 5.09 Å, −2.1; all at 3.36 Å, half at 5.01 Å and all at 5.09 Å, −1.8; none at 3.36 Å, half at 5.01 Å and none at 5.09 Å, −0.7; this order (all at 3.36 Å, none at 5.01 Å and all at 5.09 Å), −0.6; parallel, 0. With the full k-points, and relaxed only where that promised a gain, this state lies 0.6 meV per Cu below parallel spins. Relaxing this order promised next to no gain, so its structure is the one to which the parallel start relaxed. The order that is lowest in the list has no final run to set against this one, so the pattern of the opposed spins is in doubt. The gap depends on the order: in optB88-vdW and on the same k-points, the other state, with a net moment of 1.0 μB per formula unit, has a gap that is 0.09 eV narrower. The list leaves out further states, from +0.4 up.", "Band gap (optB88-vdW): 0.90 eV, direct, at the zone-boundary point k = (0.5, 0.5, 0). Here k is in the reciprocal axes of the conventional cell."], "on_the_method": {"caveats": ["Relaxing this order promised next to no gain, so its structure is the one to which the parallel start relaxed. The order that is lowest in the list has no final run to set against this one, so the pattern of the opposed spins is in doubt."]}}, "run_times": {"this_calculation": ["The learned potential PET-MAD, first guess at the structure, which DFT may not use (40 atoms): 17 s on 4 vCPUs (AMD EPYC).", "VASP, optB88-vdW single point, 22 runs: from 2.1 min (40 atoms, 16 k-points, light settings) to 55 min (80 atoms, 16 k-points, spin-polarised) on 32 vCPUs, summing to 4.8 h.", "The learned potential PET-OMat, finite-difference Hessian to precondition DFT's relaxation (40 atoms): 13 s on 4 vCPUs (Intel Xeon).", "VASP, optB88-vdW relaxation (40 atoms, 24 k-points, spin-polarised, 4 steps): 26 min on 32 vCPUs (Intel Xeon).", "VASP, optB88-vdW single point with band energies (40 atoms, 32 k-points, bands at 136 k-points, spin-polarised): 59 min on 32 vCPUs (AMD EPYC).", "Together these used 200 vCPU-hours."]}}